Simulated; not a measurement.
{"formula": "Fe4CoRh3", "space_group": "P4/mmm", "property": "optical response and colour of a metal", "method": {"name": "r²SCAN", "program": "dft", "known_error": "In our tests on 21 metals, its reflectance near 633 nm missed the measured one by 4 percentage points in the median, but by 19 to 28 in copper, TiN and AuAl₂, and in an earlier test by 38 in VN."}, "notes": ["The spectrum is that of independent particles, without local fields or spin–orbit coupling. The free electrons' damping isn't calculated, but taken as 0.1 eV. The transitions between bands are smeared by 0.1 eV, and their lifetimes, which would smooth peaks and dips, are left out.", "A reflectance is a flat surface's at normal incidence, and the colour is that of its mirror reflection in daylight. They and ε are means over polarisations. The film is free-standing and has that mean ε, and the sunlight is AM1.5G. The sphere is far smaller than the wavelength, and a value for a range is a mean over photon energy.", "These are the figures of the magnetic order that is given, and can change much with that order. The plasma energy and colour can be far off if the moments are false.", "The lowest plasmon is taken as the first energy at which ε₁ rises through zero with an ε₂ under 2, or under 5 if that zero is sharp.", "The remaining notes are on the crystal's structure and ground state.", "r²SCAN puts the magnetic metals Cr, Fe and Co too low in energy beside many of their compounds, so one that has been made can seem unstable, most of all where that element is among its competing phases.", "r²SCAN can give a metal moments that are too large, or that the real one lacks, and can choose the wrong order."], "caution": "The crystal's structure or ground state is in some doubt; see the notes after the results.", "structure": {"cell": {"a": 2.952, "c": 11.85}, "sites": [["Fe", "2g", 0, 0, 0.1141], ["Fe", "2g", 0, 0, 0.3712], ["Co", "1c", 0.5, 0.5, 0], ["Rh", "1d", 0.5, 0.5, 0.5], ["Rh", "2h", 0.5, 0.5, 0.2437]], "relaxed_in": "r²SCAN", "starting_structure": "a calculated one from the Alexandria database"}, "values": {"unscreened_plasma_energy_of_free_electrons_eV": 5.35, "least_unscreened_plasma_energy_over_polarisations_eV": 5.17, "polarisation_of_plasmon_and_onset": "none, as they are those of the mean ε", "lowest_plasmon_eV": null, "interband_onset_eV": null, "reflectance_percent": {"450 nm": 58, "550 nm": 53, "633 nm": 53, "650 nm": 54}, "permittivity_at_633_nm": {"ε1": 5.3, "ε2": 24}, "interband_ε2": {"0.5 eV": 36, "0.75 eV": 24, "1 eV": 19, "1.25 eV": 20, "1.5 eV": 25, "2 eV": 23, "3 eV": 24, "5 eV": 6.1}, "colour_CIELAB": {"L*": 79, "a*": 0, "b*": -4, "C*": 4}, "sunlight_absorbed_by_an_opaque_piece_percent": 41, "daylight_through_a_10_nm_film_percent": 17, "width_of_hyperbolic_range_eV": 0.0, "absorption_of_a_small_sphere_in_water_um2_per_um3": {"400 to 700 nm": 9.7, "700 to 1350 nm": 5.4}, "mean_interband_ε2_from_800_to_2500_nm": 23}, "ground_state": {"method": "r²SCAN", "program": "dft", "energy_above_hull_meV_per_atom": 10, "magnetic_order": "ferromagnetic"}, "notes_on_the_results": {"notes": ["The free electrons' plasma energy is 5.35 eV (5.4 across c and 5.2 along c). The mean ε₁ first rises through zero at 1.18 eV, but with an ε₂ of 21 that is too damped to count as a plasmon. The mean ε has no plasmon up to 24 eV.", "Up to 8 eV, the mean ε₂ of the transitions between bands has local peaks of 28 at 2.5 eV and 4.4 at 7.4 eV. It is already over 1 at 0.3 eV, the lowest energy that is looked at, so no onset is given.", "The absorption of a small sphere of it in water has no strong, clear peak between 0.5 and 5 eV, but rises to 79 μm² per μm³ by 5 eV. The sphere's plasmon needs ε₁ near −3.5 and a small ε₂.", "From 2.58 eV to 2.70 eV, ε₁ is negative for one polarisation and positive for another, and that is the widest of several such stretches. But to count as hyperbolic it has to be larger in size than ε₂ in both, and no such range is 0.05 eV wide. Within that stretch it comes nearest at 2.65 eV, where ε is −0.62 + 26i across c and 0.76 + 27i along c.", "The remaining notes are on the crystal's structure and ground state.", "The ground state leaves out spin–orbit coupling, which is strong on Rh, and can change or remove the moments, and with them the order and any gap."]}, "run_times": {"this_property": ["r²SCAN single point with independent-particle optics (8 atoms, 864 k-points, 432-point k-mesh for the optics, 152 bands, k·p interpolation between the k-points, spin-polarised): 5.9 min on 4 vCPUs (Intel Xeon)."]}}